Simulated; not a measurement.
{"formula": "KNa2LaBr6", "space_group": "R3", "property": "electric field gradients and quadrupole couplings", "method": {"name": "r²SCAN+rVV10", "program": "dft", "known_error": "In our tests on 74 crystals, 83 quadrupole couplings of various elements lay typically 10% from the measured ones, and within 25% four times in five, though small ones can be far off."}, "notes": ["The gradients are for atoms at rest. Vzz is the tensor's principal value of largest size. A coupling is the size of eQVzz/h, for the isotope's tabulated quadrupole moment Q (Stone, IAEA, INDC(NDS)-0833, 2021). A site's number counts its element's sites in the structure's order.", "The remaining notes are on the crystal's structure and ground state.", "The gap of a halide in r²SCAN+rVV10 is typically 25 to 35% too narrow, by our tests."], "caution": "Some of these results are doubtful; see the notes after them.", "values": {"sites": {"K": {"Vzz_1e21_V_per_m2": 0.73, "asymmetry": 0.0, "isotope": "39K", "quadrupole_coupling_size_MHz": 1.07, "highest_NQR_line_MHz": 0.533}, "Na1": {"Vzz_1e21_V_per_m2": 0.052, "asymmetry": 0.0, "isotope": "23Na", "quadrupole_coupling_size_MHz": 0.131, "highest_NQR_line_MHz": 0.066}, "Na2": {"Vzz_1e21_V_per_m2": 0.032, "asymmetry": 0.0, "isotope": "23Na", "quadrupole_coupling_size_MHz": 0.08, "highest_NQR_line_MHz": 0.04}, "La": {"Vzz_1e21_V_per_m2": 1.16, "asymmetry": 0.0, "isotope": "139La", "quadrupole_coupling_size_MHz": 5.77, "highest_NQR_line_MHz": 1.24}, "Br1": {"Vzz_1e21_V_per_m2": 5.64, "asymmetry": 0.94, "Vzz_axis": "towards a neighbouring La", "isotope": "79Br", "quadrupole_coupling_size_MHz": 42.1, "highest_NQR_line_MHz": 23.9}, "Br2": {"Vzz_1e21_V_per_m2": -5.11, "asymmetry": 0.81, "Vzz_axis": "at 71° to its shortest bond (to Na)", "isotope": "79Br", "quadrupole_coupling_size_MHz": 38.1, "highest_NQR_line_MHz": 21.0}}}, "structure": {"cell": {"a": 7.557, "c": 20.324}, "sites": [["K", "3a", 0, 0, 0], ["Na", "3a", 0, 0, 0.2009], ["Na", "3a", 0, 0, 0.7108], ["La", "3a", 0, 0, 0.5153], ["Br", "9b", -0.0037, 0.3165, 0.1134], ["Br", "9b", 0.0674, 0.7177, 0.2776]], "relaxed_in": "r²SCAN+rVV10", "starting_structure": "a calculated one from the Alexandria database"}, "ground_state": {"method": "r²SCAN+rVV10", "program": "dft", "energy_above_hull_meV_per_atom": 58, "magnetic_order": "none"}, "notes_on_the_results": {"notes": ["By Löwdin's projections, Br1's p orbital along the axis of Vzz holds 1.80 electrons, and the two across it 1.89 each on average; Br2's p orbital along the axis of Vzz holds 1.90 electrons, and the two across it 1.84 each on average. These counts move charge from anions to cations, so they compare only between sites with like neighbours, and to about 0.03 electron. In our tests an imbalance of under 0.2 electron followed the gradient poorly.", "Where the asymmetry is near 1, Vzz's sign and axis say little."]}, "run_times": {"this_property": ["r²SCAN+rVV10 single point with electric field gradients (10 atoms, 5×5×5 k-mesh): 17 s on 4 vCPUs (AMD EPYC).", "r²SCAN+rVV10 single point (10 atoms, 5×5×5 k-mesh): 19 s on 4 vCPUs (AMD EPYC).", "Together these used 2.4 vCPU-minutes."]}}